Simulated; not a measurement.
{"formula": "NiGe2", "space_group": "Fm-3m", "property": "phonon-limited electrical resistivity", "method": {"name": "Harmonic phonons and their coupling to the electrons by linear response in r²SCAN, without spin–orbit coupling, and then the Boltzmann equation, whose result our own script scales to the converged plasma energy", "program": "dft", "known_error": "In our tests it gave 0.35 to 1.6 times the measured resistivities of 37 compounds, and typically 0.85 times."}, "notes": ["The mesh of phonons stands for a supercell 12 Å wide. The electrons' smearing of 0.4 eV, with which the phonons were calculated, can hide a weak charge-density wave. For the sums over the Fermi surface, the phonons and their coupling were interpolated onto a much denser mesh.", "The wire is a square one along an edge of the cubic cell, whose walls scatter every electron diffusely. Wires in other directions may differ: in our two tests on cubic metals, they gave up to 7% more in NiAl, and about twice as much in ReO₃.", "In our tests on 20 superconductors, λ in r²SCAN was typically 1.5 times the value inferred from experiment."], "caution": "Some of these results are doubtful; see the notes after them.", "structure": {"cell": {"a": 5.682}, "sites": [["Ni", "4a", 0, 0, 0], ["Ge", "8c", 0.25, 0.25, 0.25]], "relaxed_in": "r²SCAN", "starting_structure": "a calculated one from the Alexandria database"}, "values": {"resistivity_300K_microohm_cm": 12, "resistivity_rise_300K_percent_per_K": 0.36, "resistivity_77K_microohm_cm": 1.9, "resistivity_of_8nm_wire_along_best_of_three_axes_300K_microohm_cm": 19, "current_weighted_mean_free_path_300K_nm": 9.6, "drude_lifetime_300K_fs": 9.9, "electronic_thermal_conductivity_by_wiedemann_franz_300K_W_per_m_K": 64, "plasma_energy_eV": 6.5, "root_mean_square_fermi_speed_1e6_m_per_s": 0.85, "states_of_both_spins_at_fermi_level_per_eV_per_atom": 0.34, "electron_phonon_coupling_lambda": 0.4, "transport_electron_phonon_coupling": 0.43, "phonon_energy_below_which_half_of_the_transport_coupling_lies_meV": 15, "phonon_energy_below_which_half_of_the_resistivity_at_77K_lies_meV": 12}, "ground_state": {"method": "r²SCAN", "program": "dft", "energy_above_hull_meV_per_atom": 63, "magnetic_order": "none"}, "notes_on_the_results": {"notes": ["In μΩ cm, the resistivity is 1207 times the transport coupling, λ_tr, over the square of the plasma energy in eV, times 0.96 for how fully 300 K excites the phonons, and times 0.98 for the rest: the current favours the states that scatter least, and the bands change within kT of the Fermi level. The rise with temperature and the value at 77 K are by Ziman's formula, which at 77 K lay 10 to 80% above the full Boltzmann equation in our tests.", "The mean free path isn't scaled to the converged plasma energy, and its convergence with the mesh for the Fermi surface wasn't checked. With an eighth of the points on the mesh for the Fermi surface, the resistivity comes out 3% lower, and the wire's differs by 4%. The full mesh's density of states is within 3% of the converged one. The phonons' own mesh wasn't refined. The phonons were calculated directly at none of the wavevectors that would double the primitive cell, so an instability there could be missed."]}, "run_times": {"this_property": ["r²SCAN single point (3 atoms, 6×6×6 k-mesh): 3 s on 4 vCPUs (Intel Xeon 6975P-C).", "r²SCAN relaxation, 2 runs (3 atoms, 5 steps): 4 s (9×9×9 k-mesh) and 6 s (17×17×17 k-mesh) on 4 vCPUs (AMD EPYC 9R45).", "r²SCAN DFPT electron–phonon coupling with its ground state, Boltzmann resistivity and Eliashberg equations (3 atoms, 9×9×9 k-mesh, 3×3×3 q-mesh, 24×24×24 fine k- and q-mesh): 4.2 min on 16 vCPUs (AMD EPYC).", "Together these used 68 vCPU-minutes."]}}